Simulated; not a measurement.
{"formula": "BaCuF4", "space_group": "Cmc2_1", "property": "surface energy and band edges", "of": {"face": "(0 2 1)", "terminations": ["Cu, with F at 0.21 Å beneath it as cut", "CuF2, with F at 0.13 Å beneath it as cut"]}, "method": {"name": "r²SCAN on a slab", "program": "dft"}, "notes": ["The cut breaks 10.0 Ba–F (2.66 to 2.97 Å) and 7.5 Cu–F (1.88 to 1.94 Å) bonds per nm², for the two new faces together.", "The slab's two sides differ, so its energy and stress are their means, and any pair of numbers is in the order of the terminations.", "The slab is bare and stoichiometric. A learned potential (PET-OMat) chose its cut and starting positions, from which r²SCAN relaxed it, with its middle held.", "The remaining notes are on the crystal's structure and ground state.", "r²SCAN can choose the wrong magnetic order, or give one to a crystal that really has none."], "caution": "The crystal's structure or ground state is in some doubt; see the notes after the results.", "structure": {"cell": {"a": 4.536, "b": 13.861, "c": 5.481}, "sites": [["Ba", "4a", 0, 0.1339, 0], ["Cu", "4a", 0, 0.4057, 0.0227], ["F", "4a", 0, 0.0717, 0.5181], ["F", "4a", 0, 0.3009, 0.2407], ["F", "4a", 0, 0.3238, 0.7494], ["F", "4a", 0, 0.4817, 0.3193]], "relaxed_in": "r²SCAN", "starting_structure": "a measured one from the Crystallography Open Database", "slab": {"atoms": 72, "thickness_A": 12.9, "surface_cell": {"a": 9.07, "b": 9.12, "gamma": 104.4}}}, "values": {"mean_surface_energy_J_per_m2": null, "ionisation_energy_eV": null, "electron_affinity_eV": null}, "ground_state": {"method": "r²SCAN", "program": "dft", "energy_above_hull_meV_per_atom": 0, "magnetic_order": "antiferromagnetic"}, "notes_on_the_results": {"notes": ["The slab, or the cell that it's set against, may not have kept the crystal's state of spins and orbitals, since the slab has under a quarter of that cell's gap. More than 3.5 Å below the face, neighbouring atoms move 0.5 Å against each other as the slab relaxes, so it may no longer be a piece of this crystal. So its figures are unreliable, and none is given as a value.", "The remaining notes are on the crystal's structure and ground state.", "Learned potentials relaxed some other structures of this formula and put them higher, and DFT didn't calculate them, so one may still be lower.", "Without a U, the gap in r²SCAN of a compound with moments on an open d shell can be several times too narrow."], "on_the_method": {"known_error": "None applies, since it gives no value."}}, "run_times": {"this_property": ["The learned potential PET-OMat, first guess at the structure, which DFT may not use (24 atoms): 12 s on 4 vCPUs (Intel Xeon).", "The learned potential PET-OMat, screening and relaxations of candidate slabs, 5 runs: from 94 s (at most 200 atoms, 1 face) to 7.7 min (at most 96 atoms, 11 faces) on 16 vCPUs (AMD EPYC), summing to 16 min.", "r²SCAN relaxation in a fixed cell, 8 runs (spin-polarised, cell with vacuum): from 38 s (48 atoms, 6 k-points, 5 steps) to 5.6 min (72 atoms, 16 k-points, 7 steps) on 16 vCPUs (AMD EPYC), summing to 20 min.", "r²SCAN single point, 20 runs (spin-polarised): from 14 s (24 atoms, 45 k-points) to 10 min (72 atoms, 48 k-points, cell with vacuum) on 16 vCPUs (AMD EPYC), summing to 56 min.", "r²SCAN single point (120 atoms, 36 k-points, spin-polarised, cell with vacuum): 8.5 min on 32 vCPUs (AMD EPYC).", "r²SCAN single point with band energies, 3 runs (72 atoms, spin-polarised, cell with vacuum): from 2.7 min (12 k-points, bands at 18 k-points) to 6.7 min (24 k-points, bands at 29 k-points) on 16 vCPUs (AMD EPYC), summing to 14 min.", "r²SCAN single point with band energies (24 atoms, 24 k-points, bands at 1 k-point, spin-polarised): 33 s on 4 vCPUs (AMD EPYC).", "HSE06 single point with band energies (24 atoms, 24 k-points, bands at 3 k-points, spin-polarised): 2.1 min on 16 vCPUs (AMD EPYC).", "HSE06 single point, 2 runs (48 atoms, spin-polarised, cell with vacuum): 44 min (6 k-points) and 71 min (9 k-points) on 16 vCPUs (AMD EPYC).", "Together these used 64 vCPU-hours.", "These runs were for 6 cuts of its faces together."]}}